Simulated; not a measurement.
{"formula": "RbMgInBr6", "space_group": "P-31c", "property": "relaxed structure and formation energy", "method": {"name": "r²SCAN+rVV10", "program": "dft"}, "notes": ["A learned potential took the relaxation's first steps, and DFT finished it. No distortion of lower symmetry was looked for, except any that an order of spins or orbitals brings, so the crystal may be unstable against one.", "The hull is built from a list of measured and predicted phases of these elements, in the same method. Most of those were relaxed by a learned potential and then loosely by DFT, which in a few left the potential's cell as it was.", "The formation energy is relative to bcc Rb, hcp Mg, fcc In and solid Br₂.", "Our list of phases has no other structure of this formula, so none was compared.", "The gap of a halide in r²SCAN+rVV10 is typically 25 to 35% too narrow, by our tests."], "values": {"formation_energy_eV_per_atom": -1.457, "energy_above_hull_meV_per_atom": 25, "cohesive_energy_eV_per_atom": 3.03, "band_gap_eV": 3.45, "gap_is_direct": false, "least_direct_gap_eV": 3.46, "density_g_per_cm3": 3.77, "volume_Å3_per_atom": 34.44, "magnetic_order": "none", "dimensions_of_bonding": 3, "is_polar": false, "nearest_neighbours_Å": {"Mg–Br": 2.67, "In–Br": 2.69, "Rb–Br": 3.37}, "neighbours": {"Rb": "6 Br at 3.37 Å [RbBr₆ octahedron, angles 81 to 99°]", "Mg": "6 Br at 2.67 Å [MgBr₆ octahedron, angles 84 to 96°]", "In": "6 Br at 2.69 Å [InBr₆ octahedron, angles 84 to 96°]", "Br": "1 Mg at 2.67 Å, 1 In at 2.69 Å and 1 Rb at 3.37 Å"}, "shortest_distances_of_other_pairs_Å": {"Mg–In": 3.98}, "lowest_mixture_of_other_formulas": [{"formula": "Rb3In2Br9", "space_group": "P6_3/mmc", "share_of_atoms": 0.518, "formation_energy_eV_per_atom": -1.471, "structure_is_from": "Alexandria"}, {"formula": "MgBr2", "space_group": "P-3m1", "share_of_atoms": 0.333, "formation_energy_eV_per_atom": -1.71, "structure_is_from": "the Materials Project"}, {"formula": "InBr3", "space_group": "C2/m", "share_of_atoms": 0.148, "formation_energy_eV_per_atom": -1.007, "structure_is_from": "the Materials Project"}], "energy_above_that_mixture_meV_per_atom": 25}, "structure": {"cell": {"a": 6.895, "c": 15.059}, "sites": [["Rb", "2b", 0, 0, 0], ["Mg", "2c", "1/3", "2/3", 0.25], ["In", "2d", "2/3", "1/3", 0.25], ["Br", "12i", 0.0019, 0.3686, 0.1475]], "relaxed_in": "r²SCAN+rVV10", "before_relaxation": {"source": "a calculated one from the Alexandria database", "space_group": "P-31c", "cell": {"a": 7.031, "c": 15.542}, "sites": [["Rb", "2b", 0, 0, 0], ["Mg", "2c", "1/3", "2/3", 0.25], ["In", "2d", "2/3", "1/3", 0.25], ["Br", "12i", 0.0025, 0.3736, 0.1493]]}}, "notes_on_the_results": {"notes": ["Through its 6 Br, Mg shares edges with 3 In. Through its 6 Br, In shares edges with 3 Mg. That count leaves out Rb.", "No moments survive from a start with parallel spins.", "The band gap is indirect, from a point near k = (0.07, 0.07, 0.33) to Γ. At their nearest, the two edges' k-points lie 0.18 Å⁻¹ apart. The least direct gap lies at Γ. Here k is in the reciprocal axes of the conventional cell."], "on_the_method": {"known_error": "On compounds with a large volume per atom in our tests, it missed measured formation enthalpies by 0.06 eV per atom and volumes by 1.7% on average. Its competing phases and elements may have used any of our builds. Put on one zero, their energies agreed within 0.13 meV per atom in nine of ten, but about one magnetic run in fifty ended in another state."}}, "run_times": {"relaxation_and_ground_state": ["The learned potential PET-MAD, first guess at the structure, which DFT may not use (18 atoms): 11 s on 4 vCPUs (AMD EPYC).", "r²SCAN+rVV10 single point, 2 runs (18 atoms): 5 s (75 k-points) and 7 s (32 k-points, spin-polarised) on 16 vCPUs (AMD EPYC).", "r²SCAN+rVV10 relaxation (18 atoms, 32 k-points, 7 steps): 16 s on 16 vCPUs (Intel Xeon).", "r²SCAN+rVV10 single point with band energies, 3 runs (18 atoms, 32 k-points): from 6 s (bands at 21 k-points) to 12 s (bands at 29 k-points) on 16 vCPUs, summing to 26 s.", "Together these used 15 vCPU-minutes."]}}